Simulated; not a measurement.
{"formula": "Zn3MnFe8O16", "space_group": "P-4m2", "property": "dielectric response", "method": {"name": "r²SCAN+U (U = 1.7 eV on Mn and 2.5 eV on Fe) finite displacements for the vibrations and the Born charges, by forces and Berry phases, and HSE06 perturbation theory for the electronic permittivity, at 0 K, in its magnetic order", "program": "dft", "known_error": "In our tests of this method on magnetic insulators in which HSE06 gave a value, most of them with a U, the electronic permittivity was typically 5% from the measured one (12 crystals, whose mean errors reached 10%), and the static one typically 7% (15, many measured at room temperature, whose mean errors reached 21%)."}, "notes": ["Perturbation theory here doesn't take r²SCAN with spin, so the electronic permittivity is HSE06's, on the same structure.", "But for a few atoms, the crystal's cell is nearly 2 copies of a smaller one. The smaller cell's bands and phonon branches are folded into this one's zone, so a gap may be direct, or a state or mode lie at Γ, only by that folding.", "The indices and the reflectance, at normal incidence, hold well below the gap and above the vibrations, and the polarisability is by Clausius and Mossotti's relation. A single permittivity is a mean over directions, and the single index and the reflectance follow from the mean electronic permittivity. The principal indices are listed lowest first, and the birefringence is their spread.", "Tensors have x along a and y in the plane of a and b, and a Born tensor is that of the atom at its site's listed position, with a row for each direction of the field. An element's sites are numbered in the structure's order.", "The listed frequencies are harmonic, at Γ and transverse, with each degenerate set given once. Stability away from Γ wasn't calculated.", "The static permittivity is for a cell that keeps its shape, so it leaves out any part from a piezoelectric strain.", "The remaining notes are on the crystal's structure and ground state.", "In our tests on oxides, the gap in r²SCAN with a U missed measured ones by 0.5 eV on average, and was about as often too wide as too narrow.", "r²SCAN+U can choose the wrong magnetic order, or give one to a crystal that really has none."], "structure": {"cell": {"a": 5.987, "c": 8.477}, "sites": [["Zn", "1a", 0, 0, 0], ["Zn", "2g", 0, 0.5, 0.249], ["Mn", "1c", 0.5, 0.5, 0.5], ["Fe", "4j", 0.2494, 0, 0.3736], ["Fe", "4k", 0.249, 0.5, 0.8758], ["O", "4j", 0.2313, 0, 0.6148], ["O", "4j", 0.2692, 0, 0.1339], ["O", "4k", 0.2273, 0.5, 0.6373], ["O", "4k", 0.2705, 0.5, 0.1147]], "relaxed_in": "r²SCAN+U (U = 1.7 eV on Mn and 2.5 eV on Fe)", "starting_structure": "a calculated one from the Materials Project"}, "values": {"static_permittivity": 15.5, "electronic_permittivity": 4.9, "ionic_permittivity": 10.6, "refractive_index": 2.21, "principal_refractive_indices": [2.209, 2.209, 2.221], "birefringence": 0.012, "reflectance_below_the_gap": 0.143, "electronic_polarisability_Å3_per_formula_unit": 41.0, "static_permittivity_tensor": [[15.4, 0, 0], [0, 15.4, 0], [0, 0, 15.6]], "electronic_permittivity_tensor": [[4.88, 0, 0], [0, 4.88, 0], [0, 0, 4.93]], "born_charges_e": [{"site": "Zn1", "mean": 2.38, "tensor": [[2.4, 0, 0], [0, 2.4, 0], [0, 0, 2.36]]}, {"site": "Zn2", "mean": 2.41, "tensor": [[2.43, 0, 0], [0, 2.38, 0], [0, 0, 2.42]]}, {"site": "Mn", "mean": 2.21, "tensor": [[2.2, 0, 0], [0, 2.2, 0], [0, 0, 2.24]]}, {"site": "Fe1", "mean": 3.45, "tensor": [[4.17, 0, -0.98], [0, 2.8, 0], [-0.96, 0, 3.39]]}, {"site": "Fe2", "mean": 3.46, "tensor": [[4.09, 0, 0.9], [0, 2.71, 0], [0.9, 0, 3.57]]}, {"site": "O1", "mean": -2.35, "tensor": [[-2.35, 0, 0.03], [0, -2.38, 0], [-0.01, 0, -2.33]]}, {"site": "O2", "mean": -2.3, "tensor": [[-2.28, 0, -0.04], [0, -2.33, 0], [0.02, 0, -2.28]]}, {"site": "O3", "mean": -2.25, "tensor": [[-2.19, 0, -0.12], [0, -2.28, 0], [-0.09, 0, -2.29]]}, {"site": "O4", "mean": -2.36, "tensor": [[-2.35, 0, 0.09], [0, -2.3, 0], [0.09, 0, -2.42]]}], "infrared_active_frequencies_cm-1": [116, 119, 126, 164, 169, 170, 173, 181, 189, 236, 244, 270, 315, 317, 328, 337, 338, 355, 357, 367, 372, 374, 421, 451, 451, 502, 516, 517, 525, 525, 539, 571, 571, 595, 631], "permittivity_that_each_adds": [0.0, 0.0, 0.0, 0.01, 0.02, 0.03, 0.0, 0.0, 0.0, 0.0, 0.02, 0.01, 4.7, 2.52, 0.0, 0.01, 0.0, 1.69, 0.81, 0.08, 0.04, 0.0, 0.0, 0.0, 0.0, 0.0, 0.01, 0.0, 0.38, 0.19, 0.01, 0.0, 0.0, 0.0, 0.0], "other_optical_frequencies_cm-1": [125, 162, 179, 180, 216, 217, 231, 323, 333, 334, 336, 354, 354, 366, 416, 421, 434, 437, 478, 480, 519, 585, 614, 634, 657], "highest_polar_longitudinal_frequency_cm-1": 635}, "ground_state": {"method": "r²SCAN+U", "program": "dft", "energy_above_hull_meV_per_atom": 0, "magnetic_order": "antiferromagnetic"}, "notes_on_the_results": {"notes": ["Of the 10.6 that the ions add to the mean permittivity, 4.70 comes from the vibration at 315 cm⁻¹ (kinetic energy 49% Fe and 38% O), 2.52 from that at 317 cm⁻¹ (47% Fe and 40% O) and 1.69 from that at 355 cm⁻¹ (49% Fe and 44% O). The polar vibrations' mean frequency, weighted by what each adds and taken over inverse squares, is 331 cm⁻¹.", "The lowest optical vibration's kinetic energy is 68% Fe and 16% O, and the highest one's 100% O.", "For comparison, the crystal was relaxed again and calculated wholly in PBEsol, with a U of 3.5 eV on Fe and 3.9 eV on Mn. Its volume there is 0.3% smaller. Its gap on the k-mesh is then 1.14 eV. That gives a mean electronic permittivity of 6.32 and a static one of 18.3, with the lowest vibration at 110 cm⁻¹. That relaxation, and any run in PBEsol with phonons or Berry phases, count in this record's times, but not in its values."]}, "run_times": {"this_property": ["r²SCAN+U finite-difference Γ-point phonons with their ground state (56 atoms, 32 k-points, spin-polarised): 5.8 min on one H100 GPU.", "r²SCAN+U single point with Berry-phase polarisation, 13 runs (56 atoms, 50 k-points, spin-polarised): 55 to 75 s each on one H100 GPU, summing to 14 min.", "r²SCAN+U single point with Berry-phase polarisation, 19 runs (56 atoms, 50 k-points, spin-polarised): 7.7 to 20 min each on 16 vCPUs, summing to 4.3 h.", "HSE06 single point (56 atoms, 18 k-points, spin-polarised): 2.0 min on 16 vCPUs (AMD EPYC).", "HSE06 DFPT permittivity and Born charges with their ground state (56 atoms, 18 k-points, further k-points of its own for the field's response, spin-polarised): 15 min on 32 vCPUs (AMD EPYC).", "PBEsol+U single point (56 atoms, 16 k-points, spin-polarised): 11 s on 16 vCPUs (AMD EPYC).", "PBEsol+U single point (56 atoms, 100 k-points, spin-polarised): 2.1 min on 4 vCPUs (Intel Xeon 6975P-C).", "PBEsol+U relaxation (56 atoms, 16 k-points, spin-polarised, 5 steps): 2.7 min on 4 vCPUs (Intel Xeon Platinum 8259CL).", "PBEsol+U single point with band energies (56 atoms, 100 k-points, bands at 30 k-points, spin-polarised): 2.9 min on 4 vCPUs (Intel Xeon 6975P-C).", "PBEsol+U single point with band energies (56 atoms, 100 k-points, bands at 6 k-points, spin-polarised): 38 s on 16 vCPUs (AMD EPYC).", "PBEsol+U DFPT Γ-point phonons, permittivity and Born charges with their ground state (56 atoms, 36 k-points, further k-points of its own for the field's response, spin-polarised): 22 s on one H100 GPU.", "Together these used 78 vCPU-hours and 20 min of an H100."]}}